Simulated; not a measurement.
{"formula": "Ba2RhPdGa6", "space_group": "R-3m", "property": "Bader charges", "method": {"name": "r²SCAN, with Bader's analysis of the density", "program": "our DFT code", "known_error": "In our tests on over 100 crystals, our DFT code's and VASP's mean charges of an element differed by 0.01 e in the median, and by about 0.3 e at most, in perchlorates, where our DFT code's match a calculation with all the electrons."}, "notes": ["A Bader charge is not an oxidation state: in a salt it's usually smaller, and in an alloy it also counts how the atoms share the space.", "Our own script averages the atoms' charges, and gives any maximum of the density on a bond between two like atoms of a non-metal or metalloid to those atoms.", "Electrons between the atoms, as in an electride, count as an atom's unless the density has a maximum there."], "structure": {"cell": {"a": 6.585, "c": 17.788}, "sites": [["Ba", "6c", 0, 0, 0.2061], ["Rh", "3a", 0, 0, 0], ["Pd", "3b", 0, 0, 0.5], ["Ga", "18h", 0.1343, 0.8657, 0.6159]], "relaxed_in": "r²SCAN", "starting_structure": "a calculated one from the Alexandria database"}, "values": {"mean_charges_e": {"Ba": 1.22, "Rh": -1.02, "Pd": -0.95, "Ga": -0.08}, "mean_basin_volumes_Å3": {"Ba": 27.9, "Rh": 22.0, "Pd": 24.5, "Ga": 20.1}}, "ground_state": {"method": "r²SCAN", "program": "our DFT code", "energy_above_hull_meV_per_atom": 34, "magnetic_order": "none"}, "run_times": {"this_property": ["Our DFT code, r²SCAN single point with Bader charges (10 atoms, 432 k-points): 29 s on 4 vCPUs (AMD EPYC)."]}}